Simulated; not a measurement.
{"formula": "MgZrIn2", "space_group": "P4/mmm", "property": "orbital make-up of the electronic states", "method": {"name": "r²SCAN, with Löwdin's projections of the states", "program": "our DFT code", "known_error": "In our tests on 61 crystals, our DFT code and VASP agreed within 0.05 eV on a centre and 1 point on a share nine times in ten, but another choice of orbitals often changes a share by 10 to 60% of itself, and typically moves a centre by 0.1 eV, or by 0.3 for an early metal's d and 0.7 for a metal's p."}, "notes": ["Our DFT code projects the states on free atoms' orbitals, made orthogonal by Löwdin's method, and our own script averages over energy, so counts and shares are approximate.", "A shell's centre is the mean energy of the middle 80% of its filled states, over all its element's atoms, and its marks are the means around their 10% and 90% points. Its count includes its share of the bonds, so a formally empty shell has one too.", "Energies are from the Fermi level, and states are counted down to −17 eV. A shell may have gaps between its marks, so its centre is a mean and needn't be a level. Weight in a distant band can pull a mark far out, and the centre too.", "Densities of states are of both spins, and are converged to about 5%, except beside narrow peaks and in dips. Those at the Fermi level are averaged over about 0.1 eV, so beside a steep edge they take in its tail.", "The rest of the states lies in shells that aren't named, such as most elements' outer s, or in no orbital, as between the atoms. Most metals' empty p shells aren't projected on, so their neighbours' counts and shares take in part of that weight.", "These states are calculated without spin–orbit coupling, which would split In 5p."], "values": {"filled_shells": {"Zr 4d": {"electrons_per_atom": 3.5, "centre_eV": -1.9, "lower_mark_eV": -5.0, "upper_mark_eV": -0.4}, "In 5s": {"electrons_per_atom": 1.2, "centre_eV": -6.26, "lower_mark_eV": -8.7, "upper_mark_eV": -3.0}, "In 5p": {"electrons_per_atom": 2.5, "centre_eV": -3.19, "lower_mark_eV": -7.0, "upper_mark_eV": -1.2}}, "states_at_the_fermi_level_per_eV_per_atom": 0.3, "mean_states_per_eV_per_atom_in_ranges_from_the_fermi_level": {"−1.5 to 0 eV": 0.41, "−0.3 to 0 eV": 0.33, "0 to 0.3 eV": 0.27, "0 to 1.5 eV": 0.56}, "shares_at_the_fermi_level_percent": {"Zr 4d": 64, "In 5p": 22, "In 5s": 4, "the rest": 9}, "states_at_the_fermi_level_per_eV_per_atom_of_its_element": {"Zr 4d": 0.78, "In 5s": 0.024, "In 5p": 0.13}}, "structure": {"cell": {"a": 4.457, "c": 4.319}, "sites": [["Mg", "1a", 0, 0, 0], ["Zr", "1c", 0.5, 0.5, 0], ["In", "2e", 0, 0.5, 0.5]], "relaxed_in": "r²SCAN", "starting_structure": "a calculated one from the Alexandria database"}, "ground_state": {"method": "r²SCAN", "program": "our DFT code", "energy_above_hull_meV_per_atom": 0, "magnetic_order": "none"}, "notes_on_the_results": {"notes": ["Within 1.5 eV of the Fermi level the density of states, per eV and atom and averaged over about 0.1 eV, is highest (0.92) at the upper end of that range. Within 1.5 eV of the Fermi level it is lowest (0.25) at +0.25 eV."]}, "run_times": {"this_property": ["Our DFT code, r²SCAN single point with density of states (4 atoms, 8×8×8 k-mesh, 15×15×15 k-mesh for the density of states): 18 s on 4 vCPUs (AMD EPYC)."]}}